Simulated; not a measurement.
{"formula": "Ni4PtCu", "space_group": "Cmmm", "property": "Bader charges", "method": {"name": "r²SCAN, with Bader's analysis of the density", "program": "our DFT code", "known_error": "In our tests on over 100 crystals, our DFT code's and VASP's mean charges of an element differed by 0.01 e in the median, and by about 0.3 e at most, in perchlorates, where our DFT code's match a calculation with all the electrons."}, "notes": ["A Bader charge is not an oxidation state: in a salt it's usually smaller, and in an alloy it also counts how the atoms share the space.", "Our own script averages the atoms' charges, and gives any maximum of the density on a bond between two like atoms of a non-metal or metalloid to those atoms.", "Electrons between the atoms, as in an electride, count as an atom's unless the density has a maximum there.", "The values leave out spin–orbit coupling.", "The remaining notes are on the crystal's structure and ground state.", "r²SCAN can give a metal moments that are too large, or that the real one lacks, and can choose the wrong order."], "structure": {"cell": {"a": 3.602, "b": 10.775, "c": 3.58}, "sites": [["Ni", "4i", 0, 0.3274, 0], ["Ni", "4j", 0, 0.1734, 0.5], ["Pt", "2a", 0, 0, 0], ["Cu", "2c", 0.5, 0, 0.5]], "relaxed_in": "r²SCAN", "starting_structure": "a calculated one from the Alexandria database"}, "values": {"mean_charges_e": {"Ni": 0.11, "Pt": -0.68, "Cu": 0.24}, "mean_basin_volumes_Å3": {"Ni": 10.6, "Pt": 16.9, "Cu": 10.1}}, "ground_state": {"method": "r²SCAN", "program": "our DFT code", "energy_above_hull_meV_per_atom": 46, "magnetic_order": "ferromagnetic"}, "run_times": {"this_property": ["Our DFT code, r²SCAN single point with Bader charges (6 atoms, 1,344 k-points, spin-polarised): 2.2 min on 4 vCPUs (AMD EPYC)."]}}